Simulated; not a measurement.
{"formula": "BaSrCu2O4", "space_group": "Amm2", "property": "surface energy and band edges", "of": {"face": "(1 0 0)", "terminations": ["SrCuO2, with BaCuO2 at 1.99 Å beneath it as cut", "BaCuO2, with SrCuO2 at 1.99 Å beneath it as cut"]}, "method": {"name": "r²SCAN on a slab, with HSE06 for the band edges that are marked so", "program": "dft", "known_error": "Magnets with a gap are untested, and on ten faces of other crystals ionisation energies were on average 0.8 eV too low in r²SCAN and 0.4 eV off in HSE06, and up to 1.7 and 1.1 too low."}, "notes": ["The slab was started in the crystal's magnetic order, and no other was tried at the face.", "The band edges are the crystal's own, and leave out the face's states in the gap, which either side may hold.", "The moments are sizes, for each element's outermost atoms, however deep those lie. Each is within a sphere whose radius is about 0.4 of its atom's shortest bond, so a change in that bond at the face changes the value by that alone.", "The cut breaks 6.4 Ba–O (2.75 Å), 6.4 Cu–O (1.99 Å) and 6.4 Sr–O (2.75 Å) bonds per nm², for the two new faces together.", "The slab's two sides differ, so its energy and stress are their means, and any pair of numbers is in the order of the terminations.", "The slab's atoms weren't shaken in DFT, so any distortion that orders the orbitals at the face may have been missed. In our tests with a U on six faces whose ions have a choice of orbitals, shaking lowered two surface energies, by 12 and 23%.", "The slab is bare and stoichiometric. A learned potential (PET-OMat) chose its cut and starting positions, from which r²SCAN relaxed it, with its middle held. A reconstruction may have been missed.", "The remaining notes are on the crystal's structure and ground state.", "r²SCAN can choose the wrong magnetic order, or give one to a crystal that really has none."], "caution": "Some of these results are doubtful; see the notes after them.", "values": {"mean_surface_energy_J_per_m2": 0.87, "ionisation_energy_eV": [4.1, 3.41], "electron_affinity_eV": [3.12, 2.43], "ionisation_energy_hse06_eV": [4.68, 3.98], "electron_affinity_hse06_eV": [1.57, 0.87], "empty_surface_states_below_conduction_bottom_eV": 0.3, "mean_tensile_surface_stress_averaged_over_directions_N_per_m": 1.6, "outer_atoms_move_out_from_slab_middle_A": [{"O": -0.03, "Sr": -0.13, "Cu": -0.08}, {"O": {"least": -0.24, "greatest": -0.02}, "Cu": -0.14, "Ba": 0.05}], "moment_within_spheres_of_topmost_atoms_μB": [{"Cu": 0.41}, {"Cu": 0.36}], "their_moment_within_spheres_in_the_crystal_μB": [{"Cu": 0.49}, {"Cu": 0.47}]}, "structure": {"cell": {"a": 3.974, "b": 3.785, "c": 16.406}, "sites": [["Ba", "2a", 0, 0, 0], ["Sr", "2b", 0.5, 0, 0.3319], ["Cu", "2a", 0, 0, 0.7288], ["Cu", "2b", 0.5, 0, 0.6064], ["O", "2a", 0, 0, 0.6151], ["O", "2a", 0, 0, 0.8427], ["O", "2b", 0.5, 0, 0.4887], ["O", "2b", 0.5, 0, 0.7226]], "relaxed_in": "r²SCAN", "starting_structure": "a calculated one from the Open Quantum Materials Database", "slab": {"atoms": 80, "thickness_A": 19.9, "surface_cell": {"a": 7.57, "b": 8.42, "gamma": 77.0}}}, "ground_state": {"method": "r²SCAN", "program": "dft", "energy_above_hull_meV_per_atom": 21, "magnetic_order": "antiferromagnetic"}, "notes_on_the_results": {"notes": ["HSE06 changes the step in potential across the face by 0.5 eV, far more than usual, so its band edges are less sure.", "Another cut of this face gives 0.85 J/m², as the mean of its two sides.", "The remaining notes are on the crystal's structure and ground state.", "Without a U, the gap in r²SCAN of a compound with moments on an open d shell can be several times too narrow."]}, "run_times": {"this_property": ["The learned potential PET-OMat, first guess at the structure, which DFT may not use (16 atoms): 11 s on 4 vCPUs (AMD EPYC).", "The learned potential PET-OMat, screening and relaxations of candidate slabs, 4 runs: from 59 s (at most 96 atoms, 1 face) to 3.6 min (at most 96 atoms, 13 faces) on 16 vCPUs, summing to 7.9 min.", "r²SCAN relaxation in a fixed cell, 8 runs (spin-polarised, cell with vacuum): from 76 s (32 atoms, 25 k-points, 4 steps) to 14 min (128 atoms, 5 k-points, 6 steps) on 16 vCPUs (Intel Xeon), summing to 38 min.", "r²SCAN relaxation in a fixed cell, 2 runs (192 atoms, 5 k-points, spin-polarised, cell with vacuum): 14 min (7 steps) and 14 min (6 steps) on 32 vCPUs (Intel Xeon).", "r²SCAN single point, 19 runs (spin-polarised): from 26 s (32 atoms, 9 k-points, cell with vacuum) to 29 min (192 atoms, 6 k-points, cell with vacuum) on 16 vCPUs, summing to 1.7 h.", "r²SCAN single point with band energies, 6 runs (spin-polarised): from 18 s (16 atoms, 96 k-points, bands at 1 k-point) to 63 min (192 atoms, 6 k-points, bands at 14 k-points, cell with vacuum) on 16 vCPUs, summing to 2.3 h.", "r²SCAN single point with band energies (16 atoms, 36 k-points, bands at 1 k-point, spin-polarised): 42 s on 4 vCPUs (Intel Xeon).", "HSE06 single point with band energies (16 atoms, 36 k-points, bands at 7 k-points, spin-polarised): 1.9 min on 16 vCPUs (Intel Xeon).", "HSE06 single point, 3 runs (spin-polarised, cell with vacuum): from 2.3 min (32 atoms, 9 k-points) to 8.6 min (48 atoms, 6 k-points) on 16 vCPUs (Intel Xeon), summing to 18 min.", "Together these used 98 vCPU-hours.", "These runs were for 5 cuts of its faces together."]}}